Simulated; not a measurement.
{"formula": "EuGa3(BO3)4", "space_group": "C2", "property": "Bader charges", "method": {"name": "r²SCAN, with Bader's analysis of the density", "program": "our DFT code", "known_error": "In our tests on over 100 crystals, our DFT code's and VASP's mean charges of an element differed by 0.01 e in the median, and by about 0.3 e at most, in perchlorates, where our DFT code's match a calculation with all the electrons."}, "notes": ["A Bader charge is not an oxidation state: in a salt it's usually smaller, and in an alloy it also counts how the atoms share the space.", "Our own script averages the atoms' charges, and gives any maximum of the density on a bond between two like atoms of a non-metal or metalloid to those atoms.", "The remaining notes are on the crystal's structure and ground state.", "r²SCAN puts Eu's filled 4f levels too high, which narrows the gap of a compound of divalent Eu or closes it, and its volume can be 5% too small. It also binds trivalent Eu too weakly, by about 0.6 eV for each Eu atom beyond its usual error, in our test against measurement.", "Beside the open 4f shell of trivalent Ce, Eu or Yb, the gap in r²SCAN usually opens at the 4f levels, and was 4 to 8 times too narrow in our tests on five oxides.", "r²SCAN can choose the wrong magnetic order, or give one to a crystal that really has none."], "caution": "The crystal's structure or ground state is in some doubt; see the notes after the results.", "values": {"mean_charges_e": {"Eu": 2.17, "Ga": 2.09, "B": 2.43, "O": -1.51}, "mean_basin_volumes_Å3": {"Eu": 14.9, "Ga": 6.9, "B": 1.4, "O": 12.7}}, "structure": {"cell": {"a": 7.503, "b": 9.337, "c": 6.061, "beta": 114.05}, "sites": [["Eu", "2a", 0, 0, 0], ["Ga", "2a", 0, 0.4187, 0], ["Ga", "4c", 0.2193, 0.7529, 0.5396], ["B", "2b", 0, 0.0302, 0.5], ["B", "2b", 0, 0.472, 0.5], ["B", "4c", 0.2192, 0.6996, 0.0547], ["O", "2b", 0, 0.6198, 0.5], ["O", "2b", 0, 0.8827, 0.5], ["O", "4c", 0.0724, 0.3994, 0.3555], ["O", "4c", 0.0996, 0.0973, 0.3859], ["O", "4c", 0.1691, 0.7841, 0.204], ["O", "4c", 0.1961, 0.2598, 0.0885], ["O", "4c", 0.2052, 0.553, 0.0427]], "relaxed_in": "r²SCAN", "starting_structure": "a calculated one from the Materials Project"}, "ground_state": {"method": "r²SCAN", "program": "our DFT code", "energy_above_hull_meV_per_atom": 7, "magnetic_order": "ferromagnetic", "kind_of_order_is_decided_in_this_method": false}, "notes_on_the_results": {"notes": ["The remaining notes are on the crystal's structure and ground state.", "The crystal's relaxation began in space group R32 with 20 atoms in the primitive cell, and didn't keep that symmetry.", "Its Eu has a moment of about 6 μB, which marks it as trivalent, or nearly so. The real trivalent ion has no moment in its ground state, since its orbital moment, which is left out here, cancels its spin. r²SCAN also puts its one empty majority-spin 4f level at or just above the Fermi level, which closes any real gap or makes it far too narrow.", "The magnetic order is undecided, since the lowest states are too close to rank with confidence."]}, "run_times": {"this_property": ["Our DFT code, r²SCAN single point with Bader charges (20 atoms, 192 k-points, spin-polarised): 46 s on 16 vCPUs (AMD EPYC)."]}}